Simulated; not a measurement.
{"step": "C2H6* → C2H5* + H*", "face": "tetragonal MoSi₂(112)", "about": "Part of a network of reactions for the thermal atomic layer deposition of MoSi2 on itself. The slab was cut from the crystal at rev-vdW-DF2's lattice (a = 3.215, c = 7.867 Å), and is 8.3 Å thick, with its lowest 57% of atoms held and Si outermost. In rev-vdW-DF2 it had the lowest surface energy of 19 endings of 9 low-index faces that aren't polar, each in its smallest cell, at chemical potentials midway between those of the film's equilibria with its two neighbouring solids. In rev-vdW-DF2's tests of this slab with Cl, CO and an adatom, a finer k-mesh than the energies' moved an energy of adsorption by up to 0.02 eV (1.8%), a wider cell (where the site was the same) by 0.03 eV (2.3%), and more held layers by 0.09 eV (7.4%), where the percentages are of those energies' mean size. Its outer atoms shift off their symmetric places, in patterns that lie within 0.02 eV a cell of one another. The film is taken to be this form of the crystal, though it may grow in another, or be amorphous.", "method": "Plane-wave PAW DFT in our DFT code. rev-vdW-DF2 made the structures and vibrations, from starts that learned potentials proposed, and r²SCAN+rVV10, optB88-vdW and RPBE are single points on those structures. optB88-vdW is close kin to rev-vdW-DF2, so their agreement shows little, and RPBE has no dispersion, so it binds large fragments too weakly. A star marks what is adsorbed. Each fragment is alone in its cell on a clean face, where a film that grows is crowded and rough. Energies are electronic, with no zero-point energy unless they say so. The slab is Mo24Si60, with its lowest 48 atoms held, in a cell of 1.24 nm² by 25 Å, with a dipole correction. Its k-mesh is 2×2 shifted for structures and 3×3 for energies, which are extrapolated from a Gaussian smearing of 0.2 eV. Each energy had a search for lower electronic states. rev-vdW-DF2's also tested for a magnet, and the other methods have spin only where it found one. Wavenumbers are with the slab held still, so by the reduced mass the stretch of a bond to one of its atoms is too low, by up to about half where that atom is much the lighter. Reactants and products are each at their lowest found, and apart, from runs that aren't among those timed here. Free molecules and solids were relaxed in rev-vdW-DF2 too, in cells and meshes of their own, and each method has one cutoff for them and the slab. Atoms count as bonded within 1.22 times the sum of their covalent radii plus 0.1 Å, and hollows of different stacking aren't told apart.", "search": "The learned potential PET-MAD began 18 scans and 40 guesses with the bonds half made, and refined the lowest, which it also tried at 24 other places. Another learned potential climbed from 32 copies of the lowest tops. DFT tried 4 of the lowest paths, and a lower one may exist. Moves between sites and conformers are taken to be faster than the step. One calculator jumped between all these structures, which is the likely cause of any warning on its trajectory's energy.", "known_errors": ["Against 15 barriers of small molecules on Ru, Rh, Ir and NiAl, derived from measurements (three are those of functionals that match molecular beams, one of them RPBE), the mean absolute error was 0.41 eV (46% of the mean size) in rev-vdW-DF2, 0.50 (55%) in r²SCAN+rVV10, 0.35 (39%) in optB88-vdW and 0.16 (18%) in RPBE. On average rev-vdW-DF2 put the 7 from the gas 0.56 eV (77%) too low, the 5 splittings on the surface 0.29 eV (31%) too low and the 3 recombinations 0.28 eV (22%) too high. In rev-vdW-DF2, 29 differences between them of over 0.2 eV (0.87 on average) were 58% off, and 86% had the right sign. So rev-vdW-DF2 missed our pass mark (0.2 eV and 25%, with differences under 50% off and 85% right in sign). RPBE met it. Trends between faces are barely tested. No measured case had a halogen, a precursor or a large ligand, or was on Mo or a silicide.", "A random 162 steps were searched again on PET-MAD alone, about three times as hard and from another seed. In rev-vdW-DF2 its top was over 0.1 eV lower (about 14% of a typical barrier) in 24, and that much higher in 11. Only 10 of the lower ones were converged saddles that lead to the products, and those were at most 0.5 eV lower.", "As a test of the program alone, VASP made r²SCAN+rVV10 single points on the same structures for 1099 steps of smaller fragments without spin. Its barriers differed from our DFT code's by a mean 0.004 eV (0.6% of their mean size), and by at most 0.03."], "outcome": "The top is a saddle that was converged on DFT's forces, with a negative curvature along its mode. DFT relaxations from its two sides gave the structures before and after it. Those could stop at 0.05 eV/Å, so either may be a shelf and no true minimum.", "top_above_the_reactants_eV": {"rev-vdW-DF2": 1.36, "r²SCAN+rVV10": 1.36, "optB88-vdW": 1.47, "RPBE": 1.54, "range": "0.18 eV, 13% of their mean size (0.11 eV without RPBE)"}, "top_above_the_free_molecule_eV": {"rev-vdW-DF2": 1.12, "r²SCAN+rVV10": 1.12, "optB88-vdW": 1.18, "RPBE": 1.65, "range": "0.53 eV, 42% of their mean size (0.06 eV without RPBE)", "signs": "agree"}, "reaction_energy_eV": {"rev-vdW-DF2": -0.78, "r²SCAN+rVV10": -0.94, "optB88-vdW": -0.78, "RPBE": -0.65, "range": "0.29 eV, 37% of their mean size (0.16 eV without RPBE)", "signs": "agree"}, "rates": {"about": "By transition-state theory, at kT/h over the highest in free energy of the top and the two sides, with no tunnelling, diffusion or count of equivalent paths. Where two fragments meet, a constant is per site, and is to be multiplied by both coverages. The adsorbate's atoms vibrate harmonically on a rigid slab, with imaginary modes and those under 50 cm⁻¹ raised to that, which understates the entropy of what is loosely bound.", "°C": [200, 300, 400], "forward": {"rev-vdW-DF2_zero_point_change_to_the_top_eV": -0.16, "rev-vdW-DF2_prefactor_over_the_top_at_300_°C_per_s": "1.6e+11", "log10_rate_constant_per_s": {"rev-vdW-DF2": [-1.5, 0.7, 2.3], "r²SCAN+rVV10": [-1.6, 0.7, 2.2], "optB88-vdW": [-2.7, -0.3, 1.4], "RPBE": [-3.4, -0.9, 0.9], "range": [1.9, 1.6, 1.4], "range_without_RPBE": [1.2, 1.0, 0.9]}}, "backward": {"rev-vdW-DF2_zero_point_change_to_the_top_eV": -0.08, "rev-vdW-DF2_prefactor_over_the_top_at_300_°C_per_s": "1.6e+13", "log10_rate_constant_per_s": {"rev-vdW-DF2": [-8.8, -4.9, -2.2], "r²SCAN+rVV10": [-10.5, -6.4, -3.4], "optB88-vdW": [-10.0, -5.9, -3.0], "RPBE": [-9.3, -5.3, -2.5], "range": [1.7, 1.5, 1.2], "range_without_RPBE": [1.7, 1.5, 1.2]}}, "from_the_gas": {"about": "Of an ideal gas that is trapped at every collision, and then either leaves or takes this step, on 15 sites a nm².", "collisions_per_site_and_s_at_10_Pa": [15000.0, 13000.0, 12000.0], "log10_chance_per_collision": {"rev-vdW-DF2": [-13.3, -11.3, -9.9], "r²SCAN+rVV10": [-13.3, -11.3, -9.9], "optB88-vdW": [-13.9, -11.8, -10.3], "RPBE": [-19.0, -16.0, -13.9], "range": [5.7, 4.7, 4.0], "range_without_RPBE": [0.6, 0.5, 0.4]}}}, "in_rev-vdW-DF2": {"apart": {"C2H6*": "no bond to the slab", "C2H5*": "C to 1 Si", "H*": "H to 1 Si"}, "along_the_path": {"before": {"eV_against_the_top_on_the_structures_mesh": -1.39, "parting_C5–H6_Å": 1.1, "bonded": "no bond to the slab"}, "top": {"eV_against_the_top_on_the_structures_mesh": 0.0, "parting_C5–H6_Å": 1.45, "bonded": "C to 1 Si; H to 1 Si"}, "after": {"eV_against_the_top_on_the_structures_mesh": -1.53, "parting_C5–H6_Å": 3.19, "bonded": "C to 1 Si; H to 1 Si"}}, "at_the_top": {"bonds_to_the_slab_Å": {"C5–Si(s)": [2.17], "H6–Si(s)": [1.78]}, "own_bonds_Å": {"C1–H2": 1.1, "C1–H3": 1.1, "C1–H4": 1.1, "C1–C5": 1.52, "C5–H7": 1.11, "C5–H8": 1.1}, "bader_charge_e": -0.35, "bader_charges_e": {"C1": 0.03, "H2": 0.01, "H3": 0.01, "H4": 0.01, "C5": -0.4, "H6": -0.09, "H7": 0.04, "H8": 0.04}, "work_function_eV": {"clean": 4.58, "with_it": 4.12}, "largest_move_of_a_slab_atom_Å": 0.4, "wavenumbers_cm-1": "1255i 42 75 120 186 238 373 632 719 920 964 1026 1113 1190 1297 1363 1427 1433 1436 2886 2931 2951 2994 3012", "structure_Å": "C1 0.00 0.00 2.81; H2 0.07 -1.06 2.53; H3 0.12 0.08 3.90; H4 -1.02 0.34 2.55; C5 1.05 0.83 2.09; H6 0.27 1.22 0.94; H7 2.08 0.46 2.31; H8 1.08 1.89 2.38; Si(s) 1.55 0.37 0.03"}}, "notes": ["In RPBE the reactant lies above the free molecule at this structure, so that method's rates here mean little.", "No barrier was sought between the gas and its adsorbed state."], "run_times": ["a search for a fragment's poses with the learned potential PET-MAD (92 atoms): 138 s on 16 vCPUs (AMD EPYC).", "a search for a step's saddles with the learned potential PET-MAD (92 atoms): 1,125 s on 16 vCPUs (AMD EPYC).", "rev-vdW-DF2 search for a saddle and its ends in our DFT code, with the learned potential PET-MAD choosing the steps, 2 runs (92 atoms): 437 to 784 s each on 16 vCPUs (AMD EPYC).", "rev-vdW-DF2 relaxation of a slab in our DFT code (84 atoms): 23 s on 16 vCPUs (AMD EPYC).", "rev-vdW-DF2 single point on a slab in our DFT code, with a search for lower electronic states, 3 runs (84 to 92 atoms): 16 to 186 s each on 16 vCPUs (AMD EPYC).", "r²SCAN+rVV10 single point on a slab in our DFT code, with a search for lower electronic states, 2 runs (84 to 92 atoms): 92 to 94 s each on 16 vCPUs (AMD EPYC).", "optB88-vdW single point on a slab in our DFT code, with a search for lower electronic states, 2 runs (84 to 92 atoms): 29 to 39 s each on 16 vCPUs (AMD EPYC).", "RPBE single point on a slab in our DFT code, with a search for lower electronic states, 2 runs (84 to 92 atoms): 25 to 41 s each on 16 vCPUs (AMD EPYC).", "searches for saddles and their ends with a learned potential, and not DFT (92 atoms): 24 s on one shared H100.", "rev-vdW-DF2 force constants of an adsorbate by finite differences in our DFT code, 2 runs (92 atoms): 227 to 270 s each on 16 vCPUs (AMD EPYC)."]}